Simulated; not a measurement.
{"material": "Al₃Sc(111) on LaScO₃(001) (orthorhombic perovskite structure)", "family": "metal films on oxides and halides", "design": {"metal": "Al3Sc(111)", "substrate": "LaScO3(001)"}, "interface": "Al₃Sc(111) on LaScO₃(001) (orthorhombic perovskite structure)", "metal_structure": "L1₂", "model": "A clean film on a clean face, at 0 K. It is strained to a common cell with at least six of its atoms to a layer, and never to a smaller one or a multiple of that, even where the two lattices match, so it usually meets the face at many different sites. The work of adhesion is the work to part them, or twice the metal's surface energy if that is less. The contact angle follows from it by the Young–Dupré equation.", "method": "r²SCAN+rVV10 with PAW at 450 eV, in the DFT code. The learned potential PET-MAD searched for the face's reconstruction and the film's placing, and DFT relaxed the lowest that it found, with the ceramic's lower half held and the film's outer layers rigid. There is no dipole correction. Each material's crystal and surface energy, and an insulator's band edges, were calculated once beforehand, and aren't among this design's timed runs.", "check_against_measurements": {"summary": "The work of adhesion was compared with published wetting, mostly read at second hand (Harding 1970, Ogino 1973, Li 1992, Gladkikh 2015, and others). Nearly all is of liquid drops, whose works were divided by 0.78, the median ratio of the liquids' measured tensions to the calculated surface energies. On 46 pairs, changes were 0.73 J/m² off, against 0.84 for predicting none, but changes of substrate alone were no better than predicting none, and Fe, Co and Ni on silica came out about 1 J/m² too low. So the least change is supported only for a change of metal. A single contact angle, fitted to all pairs, does better, at 0.60. Pairs that reacted in the laboratory were left out, though some are allowed here, such as Ti on MgO. The angle was not scored, and the height and the barrier are unchecked. Three pairs that were found later, on Y₂O₃ and BaTiO₃, were missed by 0.4 to 0.6 J/m², and leave those figures nearly as they are. Only 16 of the listed crystals were compared, so the rest are unchecked, as are films of Sb, Bi and compounds.", "properties": {"work of adhesion": {"bar": "missed, with an error in a change of 0.73 J/m² where at most 0.45 was allowed, and 73% of signs right where 80% were needed", "least_change_taken_as_resolved": "0.8 J/m²"}}, "failed": {"a work of adhesion's change between two substrates": "an error in a change of 0.68 J/m², against a bar of 0.45 and 0.60 for predicting no change"}}, "warnings": ["To fit the cell, the film is strained by over 7% in one direction, far more than a thick film would hold. The work to part is that strained film's, while the metal's surface energy, which sets the contact angle and caps the work of adhesion, is the unstrained one.", "The film is perfectly ordered, and none of its elements is let gather at a face. Its contact angle is only formal."], "caution": "Some of these results are doubtful; see the notes after them.", "work_of_adhesion_J_per_m2": 1.38, "work_to_part_J_per_m2": 1.38, "work_to_part_before_sides_relax_J_per_m2": 2.25, "work_to_part_by_PET_MAD_J_per_m2": 1.15, "given_back_as_sides_relax_J_per_m2": {"film": 0.24, "ceramic": 0.63}, "contact_angle_degrees": 95, "metal_surface_energy_J_per_m2": 1.5, "ceramic_surface_energy_mean_of_both_faces_J_per_m2": 1.52, "first_layer_above_highest_ceramic_atom_angstrom": 1.64, "first_layer_to_nearest_ceramic_atom": {"Al–O": {"least_angstrom": 1.82, "mean_angstrom": 2.81, "film_atoms": 15, "film_atoms_near_the_least": 5, "near_means_within_angstrom": 0.35}, "Al–La": {"least_angstrom": 3.19, "mean_angstrom": 3.55, "film_atoms": 15, "film_atoms_near_the_least": 7, "near_means_within_angstrom": 0.35}, "Al–Sc": {"least_angstrom": 3.03, "mean_angstrom": 3.62, "film_atoms": 15, "film_atoms_near_the_least": 9, "near_means_within_angstrom": 0.35}, "Sc–O": {"least_angstrom": 2.04, "mean_angstrom": 2.4, "film_atoms": 5, "film_atoms_near_the_least": 3, "near_means_within_angstrom": 0.35}, "Sc–La": {"least_angstrom": 3.34, "mean_angstrom": 3.68, "film_atoms": 5, "film_atoms_near_the_least": 3, "near_means_within_angstrom": 0.35}, "Sc–Sc": {"least_angstrom": 3.26, "mean_angstrom": 3.59, "film_atoms": 5, "film_atoms_near_the_least": 3, "near_means_within_angstrom": 0.35}}, "in_the_top_angstrom_of_a_cell_of_the_bare_face": "3 O, 2 La and 2 Sc", "area_angstrom2": 139.9, "film_principal_strains": [0.0469, -0.073], "angle_as_laid_between_film_shortest_in_plane_bond_and_face_shortest_repeat_degrees": 0.0, "k_mesh": [5, 1, 1], "electron_barrier_with_HSE06_edges_eV": 1.79, "ceramic_HSE06_gap_on_its_mesh_eV": 5.86, "barrier_range_over_the_middle_atoms_eV": 0.59, "barrier_definition": "The bulk's HSE06 conduction edge, lined up on the electrostatic potential at the slab's middle atoms, less the slab's r²SCAN+rVV10 Fermi level. The range is the span of those atoms' line-ups. That span is between single sites of a thin, relaxed slab, and isn't the mean's error. In 173 test designs the innermost atoms alone moved the mean by at most about 0.25 eV.", "bulk_HSE06_and_r2SCAN_edges_seconds_on_16_CPUs": 309, "crystals": ["LaScO₃ is indexed in Pnma, with a = 5.776 Å, b = 8.071 Å, c = 5.665 Å, as DFT relaxed it. It started from the Crystallography Open Database's entry 1532823, which PET-MAD relaxed first.", "Al₃Sc is indexed in Pm-3m, with a = 4.079 Å, as DFT relaxed it. It started from the Materials Project's entry mp-2121, which PET-MAD relaxed first."], "structure_relaxed_by_PET_MAD": {"cell_angstrom": [[5.776, 0.0, 0.0], [0.0, 24.214, 0.0], [0.0, 0.0, 30.547]], "elements": ["O", "O", "O", "O", "O", "O", "O", "O", "O", "La", "La", "La", "Sc", "Sc", "Sc", "Sc", "Sc", "Sc", "La", "La", "La", "O", "O", "O", "O", "O", "O", "O", "O", "O", "O", "O", "O", "O", "O", "O", "O", "O", "O", "La", "La", "La", "Sc", "Sc", "Sc", "Sc", "Sc", "Sc", "La", "La", "La", "O", "O", "O", "O", "O", "O", "O", "O", "O", "O", "O", "O", "O", "O", "O", "O", "O", "O", "La", "La", "La", "Sc", "Sc", "Sc", "Sc", "Sc", "Sc", "La", "La", "La", "O", "O", "O", "O", "O", "O", "O", "O", "O", "O", "O", "O", "O", "O", "O", "O", "O", "O", "La", "La", "La", "Sc", "Sc", "Sc", "Sc", "Sc", "Sc", "La", "La", "La", "O", "O", "O", "O", "O", "O", "O", "O", "O", "Al", "Al", "Al", "Al", "Al", "Al", "Al", "Al", "Al", "Al", "Al", "Al", "Al", "Al", "Al", "Sc", "Sc", "Sc", "Sc", "Sc", "Al", "Al", "Al", "Al", "Al", "Al", "Al", "Al", "Al", "Al", "Al", "Al", "Al", "Al", "Al", "Sc", "Sc", "Sc", "Sc", "Sc", "Al", "Al", "Al", "Al", "Al", "Al", "Al", "Al", "Al", "Al", "Al", "Al", "Al", "Al", "Al", "Sc", "Sc", "Sc", "Sc", "Sc", "Al", "Al", "Al", "Al", "Al", "Al", "Al", "Al", "Al", "Al", "Al", "Al", "Al", "Al", "Al", "Sc", "Sc", "Sc", "Sc", "Sc"], "positions_angstrom": [[3.713, 4.114, 5.5], [3.713, 12.186, 5.5], [3.713, 20.257, 5.5], [3.713, 8.003, 5.502], [3.713, 16.075, 5.502], [3.713, 24.146, 5.502], [0.271, 2.022, 5.806], [0.271, 10.094, 5.806], [0.271, 18.165, 5.806], [2.697, 6.058, 6.321], [2.697, 14.129, 6.321], [2.697, 22.2, 6.321], [5.529, 0.083, 6.372], [5.529, 8.155, 6.372], [5.529, 16.226, 6.372], [5.529, 3.96, 6.371], [5.529, 12.032, 6.371], [5.529, 20.103, 6.371], [2.684, 2.023, 6.149], [2.684, 10.094, 6.149], [2.684, 18.166, 6.149], [0.149, 6.058, 6.53], [0.149, 14.13, 6.53], [0.149, 22.201, 6.53], [1.631, 3.757, 7.514], [1.631, 11.828, 7.514], [1.631, 19.899, 7.514], [1.63, 0.295, 7.516], [1.63, 8.366, 7.516], [1.63, 16.438, 7.516], [4.666, 3.684, 8.126], [4.666, 11.755, 8.126], [4.666, 19.826, 8.126], [4.666, 0.357, 8.128], [4.666, 8.428, 8.128], [4.666, 16.499, 8.128], [3.124, 6.056, 8.607], [3.124, 14.128, 8.607], [3.124, 22.199, 8.607], [0.253, 2.021, 9.157], [0.253, 10.093, 9.157], [0.253, 18.164, 9.157], [2.876, 24.213, 9.166], [2.876, 8.07, 9.166], [2.876, 16.142, 9.166], [2.877, 4.042, 9.165], [2.877, 12.114, 9.165], [2.877, 20.185, 9.165], [5.584, 6.056, 9.18], [5.584, 14.127, 9.18], [5.584, 22.198, 9.18], [2.703, 2.02, 9.693], [2.703, 10.092, 9.693], [2.703, 18.163, 9.693], [1.18, 4.453, 10.339], [1.18, 12.525, 10.339], [1.18, 20.596, 10.339], [1.18, 7.654, 10.339], [1.18, 15.725, 10.339], [1.18, 23.796, 10.339], [4.05, 4.39, 10.904], [4.104, 12.535, 10.885], [4.056, 20.594, 10.878], [4.062, 7.672, 10.902], [4.064, 15.759, 10.909], [4.044, 23.839, 10.902], [5.579, 2.006, 11.494], [5.571, 10.081, 11.612], [5.572, 18.179, 11.519], [2.654, 6.049, 11.938], [2.662, 14.115, 11.947], [2.643, 22.194, 11.898], [5.773, 24.225, 12.001], [5.78, 8.04, 12.04], [5.76, 16.143, 12.057], [5.778, 4.003, 11.998], [5.795, 12.137, 12.041], [5.757, 20.186, 12.0], [3.134, 2.014, 12.018], [3.088, 10.033, 12.05], [3.125, 18.172, 12.034], [0.214, 5.992, 12.498], [0.237, 14.168, 12.653], [0.214, 22.217, 12.482], [1.724, 3.548, 13.195], [1.914, 11.858, 12.959], [1.71, 19.807, 13.162], [1.704, 0.451, 13.232], [1.813, 8.261, 13.097], [1.702, 16.66, 13.207], [4.623, 3.613, 13.783], [4.782, 11.897, 13.878], [4.572, 19.861, 13.763], [4.637, 0.388, 13.77], [4.739, 8.176, 13.883], [4.528, 16.643, 13.77], [3.098, 5.969, 14.339], [3.089, 14.168, 14.41], [3.127, 22.241, 14.266], [6.024, 2.001, 14.877], [5.592, 10.056, 15.105], [5.964, 18.242, 14.864], [2.881, 0.001, 14.846], [2.82, 8.015, 14.837], [2.819, 16.168, 14.841], [2.85, 4.0, 14.856], [2.848, 12.051, 14.722], [2.793, 20.288, 14.807], [5.569, 5.962, 14.769], [5.621, 13.996, 14.996], [5.554, 22.26, 14.76], [2.754, 1.987, 15.527], [3.067, 10.021, 14.892], [2.616, 18.324, 15.51], [1.012, 4.216, 15.803], [1.146, 12.073, 15.773], [0.982, 20.605, 15.791], [1.197, 7.427, 16.17], [0.945, 16.056, 15.825], [1.239, 23.715, 15.96], [8.095, 31.122, 17.652], [5.872, 26.091, 18.119], [3.816, 45.348, 17.921], [7.28, 40.377, 17.588], [4.551, 35.952, 17.891], [3.938, 28.812, 17.838], [7.338, 23.86, 17.752], [5.272, 43.076, 18.094], [8.89, 38.244, 17.914], [6.37, 33.581, 18.151], [6.856, 28.592, 17.625], [4.455, 23.724, 17.791], [8.515, 42.792, 17.355], [5.906, 38.247, 18.28], [3.595, 33.467, 17.915], [5.265, 31.166, 17.976], [8.787, 26.22, 17.606], [6.758, 45.307, 17.763], [4.383, 40.572, 18.119], [7.46, 35.95, 17.741], [5.01, 32.654, 20.326], [8.462, 27.798, 20.192], [6.099, 22.97, 20.08], [4.0, 42.255, 20.343], [7.404, 37.42, 20.351], [6.796, 30.188, 20.226], [4.408, 25.336, 20.237], [8.07, 44.614, 20.258], [5.707, 39.829, 20.429], [3.297, 35.047, 20.254], [3.879, 30.209, 20.273], [7.346, 25.367, 20.269], [5.161, 44.703, 20.287], [8.584, 39.824, 20.326], [6.193, 35.069, 20.341], [7.92, 32.61, 20.325], [5.568, 27.805, 20.311], [3.216, 22.912, 20.302], [6.92, 42.198, 20.213], [4.485, 37.445, 20.446], [5.411, 29.369, 22.692], [8.876, 24.526, 22.692], [6.566, 43.898, 22.692], [4.256, 39.055, 22.692], [7.721, 34.212, 22.692], [3.678, 31.79, 22.692], [7.144, 26.948, 22.692], [4.833, 46.319, 22.692], [8.299, 41.476, 22.692], [5.988, 36.633, 22.692], [6.566, 31.79, 22.692], [4.256, 26.948, 22.692], [7.721, 46.319, 22.692], [5.411, 41.476, 22.692], [8.876, 36.633, 22.692], [8.299, 29.369, 22.692], [5.988, 24.526, 22.692], [3.678, 43.898, 22.692], [7.144, 39.055, 22.692], [4.833, 34.212, 22.692], [8.106, 30.983, 25.048], [5.796, 26.14, 25.048], [3.486, 45.512, 25.048], [6.951, 40.669, 25.048], [4.641, 35.826, 25.048], [4.063, 28.562, 25.048], [7.528, 23.719, 25.048], [5.218, 43.09, 25.048], [8.684, 38.248, 25.048], [6.373, 33.405, 25.048], [6.951, 28.562, 25.048], [4.641, 23.719, 25.048], [8.106, 43.09, 25.048], [5.796, 38.248, 25.048], [3.486, 33.405, 25.048], [5.218, 30.983, 25.048], [8.684, 26.14, 25.048], [6.373, 45.512, 25.048], [4.063, 40.669, 25.048], [7.528, 35.826, 25.048]]}, "structure_relaxed_by_DFT": {"cell_angstrom": [[5.776, 0.0, 0.0], [0.0, 24.214, 0.0], [0.0, 0.0, 30.547]], "elements": ["O", "O", "O", "O", "O", "O", "O", "O", "O", "La", "La", "La", "Sc", "Sc", "Sc", "Sc", "Sc", "Sc", "La", "La", "La", "O", "O", "O", "O", "O", "O", "O", "O", "O", "O", "O", "O", "O", "O", "O", "O", "O", "O", "La", "La", "La", "Sc", "Sc", "Sc", "Sc", "Sc", "Sc", "La", "La", "La", "O", "O", "O", "O", "O", "O", "O", "O", "O", "O", "O", "O", "O", "O", "O", "O", "O", "O", "La", "La", "La", "Sc", "Sc", "Sc", "Sc", "Sc", "Sc", "La", "La", "La", "O", "O", "O", "O", "O", "O", "O", "O", "O", "O", "O", "O", "O", "O", "O", "O", "O", "O", "La", "La", "La", "Sc", "Sc", "Sc", "Sc", "Sc", "Sc", "La", "La", "La", "O", "O", "O", "O", "O", "O", "O", "O", "O", "Al", "Al", "Al", "Al", "Al", "Al", "Al", "Al", "Al", "Al", "Al", "Al", "Al", "Al", "Al", "Sc", "Sc", "Sc", "Sc", "Sc", "Al", "Al", "Al", "Al", "Al", "Al", "Al", "Al", "Al", "Al", "Al", "Al", "Al", "Al", "Al", "Sc", "Sc", "Sc", "Sc", "Sc", "Al", "Al", "Al", "Al", "Al", "Al", "Al", "Al", "Al", "Al", "Al", "Al", "Al", "Al", "Al", "Sc", "Sc", "Sc", "Sc", "Sc", "Al", "Al", "Al", "Al", "Al", "Al", "Al", "Al", "Al", "Al", "Al", "Al", "Al", "Al", "Al", "Sc", "Sc", "Sc", "Sc", "Sc"], "positions_angstrom": [[3.713, 4.114, 5.5], [3.713, 12.186, 5.5], [3.713, 20.257, 5.5], [3.713, 8.003, 5.502], [3.713, 16.075, 5.502], [3.713, 24.146, 5.502], [0.271, 2.022, 5.806], [0.271, 10.094, 5.806], [0.271, 18.165, 5.806], [2.697, 6.058, 6.321], [2.697, 14.129, 6.321], [2.697, 22.2, 6.321], [5.529, 0.083, 6.372], [5.529, 8.155, 6.372], [5.529, 16.226, 6.372], [5.529, 3.96, 6.371], [5.529, 12.032, 6.371], [5.529, 20.103, 6.371], [2.684, 2.023, 6.149], [2.684, 10.094, 6.149], [2.684, 18.166, 6.149], [0.149, 6.058, 6.53], [0.149, 14.13, 6.53], [0.149, 22.201, 6.53], [1.631, 3.757, 7.514], [1.631, 11.828, 7.514], [1.631, 19.899, 7.514], [1.63, 0.295, 7.516], [1.63, 8.366, 7.516], [1.63, 16.438, 7.516], [4.666, 3.684, 8.126], [4.666, 11.755, 8.126], [4.666, 19.826, 8.126], [4.666, 0.357, 8.128], [4.666, 8.428, 8.128], [4.666, 16.499, 8.128], [3.124, 6.056, 8.607], [3.124, 14.128, 8.607], [3.124, 22.199, 8.607], [0.253, 2.021, 9.157], [0.253, 10.093, 9.157], [0.253, 18.164, 9.157], [2.876, 24.213, 9.166], [2.876, 8.07, 9.166], [2.876, 16.142, 9.166], [2.877, 4.042, 9.165], [2.877, 12.114, 9.165], [2.877, 20.185, 9.165], [5.584, 6.056, 9.18], [5.584, 14.127, 9.18], [5.584, 22.198, 9.18], [2.703, 2.02, 9.693], [2.703, 10.092, 9.693], [2.703, 18.163, 9.693], [1.18, 4.453, 10.339], [1.18, 12.525, 10.339], [1.18, 20.596, 10.339], [1.18, 7.654, 10.339], [1.18, 15.725, 10.339], [1.18, 23.796, 10.339], [4.055, 4.394, 10.871], [4.11, 12.557, 10.855], [4.054, 20.605, 10.851], [4.059, 7.657, 10.873], [4.07, 15.757, 10.877], [4.051, 23.829, 10.868], [5.604, 2.008, 11.463], [5.597, 10.078, 11.587], [5.593, 18.182, 11.507], [2.652, 6.033, 11.954], [2.664, 14.124, 11.968], [2.646, 22.206, 11.919], [5.776, 24.236, 11.999], [5.769, 8.036, 12.032], [5.75, 16.142, 12.057], [5.777, 3.996, 12.003], [5.792, 12.136, 12.037], [5.749, 20.196, 12.001], [3.144, 2.021, 12.041], [3.09, 10.022, 12.118], [3.121, 18.185, 12.065], [0.169, 5.991, 12.462], [0.198, 14.166, 12.636], [0.181, 22.221, 12.46], [1.743, 3.599, 13.159], [1.908, 11.877, 12.947], [1.7, 19.835, 13.154], [1.72, 0.432, 13.181], [1.779, 8.229, 13.107], [1.708, 16.623, 13.182], [4.611, 3.605, 13.742], [4.768, 11.858, 13.837], [4.537, 19.871, 13.719], [4.613, 0.412, 13.706], [4.702, 8.196, 13.828], [4.503, 16.662, 13.732], [3.092, 5.968, 14.333], [3.055, 14.17, 14.395], [3.103, 22.253, 14.282], [6.001, 1.986, 14.924], [5.651, 10.048, 15.087], [5.943, 18.264, 14.842], [2.875, 0.03, 14.826], [2.803, 8.003, 14.832], [2.793, 16.172, 14.834], [2.837, 3.99, 14.85], [2.85, 12.047, 14.724], [2.763, 20.305, 14.824], [5.559, 5.958, 14.743], [5.646, 13.983, 15.004], [5.543, 22.279, 14.754], [2.762, 1.999, 15.506], [2.978, 10.009, 14.792], [2.622, 18.326, 15.461], [1.0, 4.206, 15.776], [1.143, 12.058, 15.751], [0.947, 20.6, 15.794], [1.182, 7.355, 16.186], [0.92, 16.1, 15.807], [1.195, 23.803, 15.867], [8.078, 31.106, 17.664], [5.857, 26.056, 18.104], [3.737, 45.29, 17.901], [7.241, 40.396, 17.568], [4.52, 35.965, 17.85], [3.917, 28.803, 17.801], [7.311, 23.831, 17.669], [5.27, 43.038, 18.082], [8.854, 38.266, 17.882], [6.312, 33.634, 18.149], [6.8, 28.561, 17.591], [4.439, 23.676, 17.71], [8.526, 42.774, 17.307], [5.87, 38.251, 18.212], [3.52, 33.496, 17.853], [5.252, 31.186, 17.913], [8.764, 26.201, 17.613], [6.67, 45.298, 17.771], [4.332, 40.577, 18.125], [7.425, 35.974, 17.745], [4.997, 32.654, 20.3], [8.448, 27.802, 20.163], [6.123, 22.96, 20.119], [3.996, 42.243, 20.338], [7.367, 37.43, 20.336], [6.779, 30.191, 20.18], [4.423, 25.316, 20.221], [8.035, 44.619, 20.264], [5.714, 39.812, 20.4], [3.298, 35.026, 20.221], [3.882, 30.207, 20.25], [7.353, 25.361, 20.251], [5.131, 44.691, 20.264], [8.562, 39.816, 20.313], [6.184, 35.069, 20.332], [7.908, 32.601, 20.284], [5.554, 27.796, 20.269], [3.226, 22.889, 20.244], [6.917, 42.19, 20.164], [4.459, 37.439, 20.396], [5.42, 29.359, 22.662], [8.885, 24.516, 22.662], [6.575, 43.887, 22.662], [4.264, 39.044, 22.662], [7.73, 34.202, 22.662], [3.687, 31.78, 22.662], [7.152, 26.938, 22.662], [4.842, 46.309, 22.662], [8.307, 41.466, 22.662], [5.997, 36.623, 22.662], [6.575, 31.78, 22.662], [4.264, 26.938, 22.662], [7.73, 46.309, 22.662], [5.42, 41.466, 22.662], [8.885, 36.623, 22.662], [8.307, 29.359, 22.662], [5.997, 24.516, 22.662], [3.687, 43.887, 22.662], [7.152, 39.044, 22.662], [4.842, 34.202, 22.662], [8.115, 30.973, 25.018], [5.805, 26.13, 25.018], [3.494, 45.502, 25.018], [6.96, 40.659, 25.018], [4.649, 35.816, 25.018], [4.072, 28.552, 25.018], [7.537, 23.709, 25.018], [5.227, 43.08, 25.018], [8.692, 38.237, 25.018], [6.382, 33.395, 25.018], [6.96, 28.552, 25.018], [4.649, 23.709, 25.018], [8.115, 43.08, 25.018], [5.805, 38.237, 25.018], [3.494, 33.395, 25.018], [5.227, 30.973, 25.018], [8.692, 26.13, 25.018], [6.382, 45.502, 25.018], [4.072, 40.659, 25.018], [7.537, 35.816, 25.018]]}, "notes_on_the_results": {"warnings": ["The ceramic's top, from which the height is taken, is at its highest O, and 0.50 Å above the bare face's. Of the atoms in its outer 1 Å, 5 of 9 O have risen by 0.10 to 0.50 Å, 1 of 6 La has risen by 0.13 Å, 1 of 9 O has sunk by 0.59 Å, 3 of 6 La have sunk by 0.12 to 0.18 Å and 1 of 6 Sc has sunk by 0.10 Å. The rest have kept their heights within 0.1 Å."]}, "run_times": ["search of a film's placings with PET-MAD (200 atoms): 276 s on 16 vCPUs (AMD EPYC).", "r²SCAN+rVV10 relaxation of a slab, 5 runs (80 to 200 atoms): 63 to 1,600 s each on 16 vCPUs (AMD EPYC).", "r²SCAN+rVV10 levels of a slab (200 atoms): 124 s on 16 vCPUs (AMD EPYC)."]}